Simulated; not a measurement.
{"material": "amorphous LaAlO₃", "defect": "V in place of Al", "method": "These results are calculated by density functional theory, in the hybrid HSE06 unless a key names another functional. The film is modelled by 6 periodic cells, with no surface, which were chosen from 8 for a low energy and a wide gap. First the learned potential PET-MAD-S 1.6 quenched them from the melt at about 60 K/ps, with springs to keep hot anions from pairing. r²SCAN then aged each by keeping whichever of over 100 local disturbances lowered it, and r²SCAN+rVV10 relaxed it to zero stress. Plain r²SCAN then relaxed its atoms once more. Each site is a random Al atom of a cell. The film only relaxes about the defect, and isn't melted or annealed with it, so an impurity that was there during growth may be bonded otherwise. Our plane-wave PAW DFT code relaxed each charge at fixed volume and spin, first in r²SCAN (500 eV) from distorted starts and from the neighbouring charges' structures, and then in HSE06 (450 eV) from the best of those, at the k-point (¼, ¼, ¼), with Γ too for the band edges. Spin–orbit coupling and zero-point motion are left out. Charged cells have Kumagai and Oba's correction, and vertical levels that of Gake et al., both in our own code, with the film's dielectric constants from perturbation theory in r²SCAN, at Γ in one to three of its cells.", "known_error": "In our tests, mostly on vacancies, H and main-group guests in oxides and nitrides, a site's thermodynamic level in HSE06 moved by 0.05 eV in VASP at the same structures (root mean square), by 0.2 in a cell four times as large, and by 0.2 with 60% more starts, which moved a mean of six sites by 0.1. Most hardly moved, and a few by 1 eV or more. Those starts moved HSE06's vertical levels by 0.4 eV, and formation energies in both HSE06 and r²SCAN by 0.2, apart from two sites in Si₃N₄. Where we compared them, HSE06's gaps of such cells lay from about 1.5 eV under measured ones (SiO₂ and AlN) to about 1 over (Nb₂O₅), so whether a level near an edge is in a real film's gap isn't settled.", "check_against_measurements": "In HSE06, eleven vertical levels in amorphous oxides were 0.9 eV from measured absorption, photoemission and detrapping energies (root mean square), which misses our bar of 0.6, though an absorption also has the attraction that these leave out. The error in a change was 1.2 eV, against 2.1 for predicting none. HSE06's thermodynamic levels in two silicate glasses failed against redox potentials in melts: under 80% of pairs were in order, and changes were worse than predicting none. A melt compensates each charge and these cells don't, and the errors follow the defect's charge, by about 1 eV for each unit.", "definitions": "A level is the Fermi level at which two relaxed charges are equal in energy, whatever barrier lies between them. A vertical level keeps the atoms of its first charge, and has no attraction between electron and hole. Each method's edges are its own highest filled and lowest empty levels of the same cell with nothing added. They can be tail states, and they and the film's own traps can lie on the miscoordinated atoms that a fast quench leaves. U is the level at which a charge gains an electron less that at which it loses one. It is given only at sites where every carrier is on or beside the defect, and the spin on the V changes in both steps with no bond between anions made or broken, so its mean needn't be the difference of the mean levels. A carrier counts as spread if under about half of it lies in a sphere of 15 atoms' volume. So small a cell can't hold a shallow, hydrogen-like state. A state with no unpaired electron is spin-restricted. Each method has its own state of each charge, which is the lowest that it found, except that one with a spread carrier has to be 0.7 eV lower to count, and one with a carrier trapped elsewhere 0.5 eV. Charges that weren't tried can be lower, as the film itself can trap further carriers. A bond is any contact within 0.45 Å of the covalent radii's sum that no third atom bridges at over 80°. Formation energies have the Fermi level at the method's own valence edge, and exchange atoms with bcc V and fcc Al. They leave out what the glass itself gained, where undoing the defect shows a gain. If the V held all the change, its formal valence would be the charge plus 3. An atom's spin or share is that in its Voronoi cell.", "charges_tried": ["+2", "+1", "0", "−1"], "site": "3 of 6", "place_angstrom": [0.33, 8.42, 3.4], "bonds_of_the_Al_that_was_there_in_r2scan": "O at 1.72, O at 1.76, O at 1.81, O at 1.83 Å", "the_host_cells_atoms_by_number_of_bonds_in_r2scan": {"Al": {"4": 19, "5": 2}, "La": {"6": 5, "7": 14, "8": 1, "9": 1}, "O": {"3": 23, "4": 38, "5": 2}}, "structure_before_relaxing_made_from_the_r2scan_host": {"lattice_angstrom": [[11.332, 0.289, -0.009], [0.288, 11.696, -0.043], [-0.014, -0.048, 11.391]], "positions_angstrom": {"Al1": [4.22, 6.89, 7.41], "Al2": [6.36, 9.76, 7.39], "Al3": [9.14, 10.61, 2.64], "Al4": [6.61, 5.69, 11.42], "Al5": [6.02, 2.15, 4.17], "Al6": [5.39, 3.03, 1.18], "Al7": [9.27, 9.07, 5.25], "Al8": [6.73, 0.78, 8.24], "Al9": [10.69, 9.24, 0.41], "Al10": [2.46, 10.74, 2.76], "Al11": [7.41, 11.11, 5.25], "Al12": [1.83, 2.21, 9.28], "Al13": [9.64, 5.77, 4.71], "Al14": [2.27, 3.76, 0.57], "Al15": [2.52, 9.67, 0.08], "Al16": [8.37, 2.14, 6.21], "Al17": [7.69, 10.4, 10.29], "Al18": [1.83, 5.72, 2.81], "Al19": [10.42, 1.6, 8.35], "Al20": [4.08, 7.48, 1.73], "La21": [7.16, 7.53, 2.71], "La22": [0.74, 7.24, 6.71], "La23": [10.28, 5.28, 1.05], "La24": [4.07, 8.84, 4.82], "La25": [1.41, 10.44, 8.62], "La26": [11.18, 1.09, 0.65], "La27": [5.16, 8.24, 10.09], "La28": [1.58, 6.44, 10.12], "La29": [5.7, 11.02, 2.06], "La30": [7.32, 6.85, 6.57], "La31": [8.86, 7.44, 9.9], "La32": [4.57, 4.0, 8.62], "La33": [3.71, 0.55, 6.22], "La34": [1.33, 3.65, 6.16], "La35": [4.19, 0.34, 10.24], "La36": [10.05, 4.83, 7.87], "La37": [11.36, 0.13, 5.2], "La38": [4.44, 5.01, 4.81], "La39": [2.5, 2.06, 3.14], "La40": [8.19, 2.7, 10.36], "La41": [8.75, 2.63, 3.09], "O42": [0.9, 5.41, 8.15], "O43": [11.14, 5.66, 5.6], "O44": [5.4, 5.62, 7.05], "O45": [6.68, 6.4, 9.81], "O46": [0.99, 8.23, 8.74], "O47": [1.59, 5.32, 1.06], "O48": [2.4, 3.65, 10.2], "O49": [7.17, 2.9, 5.22], "O50": [5.68, 11.31, 8.11], "O51": [2.44, 10.52, 6.48], "O52": [1.12, 2.66, 1.25], "O53": [5.78, 10.42, 5.69], "O54": [2.11, 4.34, 3.9], "O55": [7.66, 9.73, 2.36], "O56": [4.38, 2.38, 4.61], "O57": [1.89, 9.23, 3.41], "O58": [7.91, 9.44, 6.34], "O59": [3.21, 10.84, 1.17], "O60": [9.77, 1.91, 5.15], "O61": [5.22, 8.37, 7.45], "O62": [3.37, 9.92, 9.95], "O63": [4.96, 8.77, 2.56], "O64": [3.75, 3.53, 1.46], "O65": [8.91, 7.47, 4.58], "O66": [0.89, 0.22, 2.89], "O67": [9.0, 2.55, 7.82], "O68": [10.5, 9.46, 2.22], "O69": [1.67, 1.52, 5.32], "O70": [3.71, 6.55, 9.04], "O71": [6.22, 3.98, 11.37], "O72": [3.38, 6.54, 3.02], "O73": [3.4, 4.09, 6.66], "O74": [10.83, 7.5, 11.33], "O75": [9.23, 0.47, 2.06], "O76": [9.17, 9.74, -0.37], "O77": [10.13, 1.41, 10.04], "O78": [1.7, 0.75, 10.23], "O79": [11.07, 11.86, 7.42], "O80": [11.04, 9.12, 5.07], "O81": [8.59, 5.1, 5.97], "O82": [5.89, 6.99, 4.61], "O83": [8.08, 6.33, 0.85], "O84": [9.42, 4.93, 10.08], "O85": [7.49, 0.6, 6.64], "O86": [9.46, 3.07, 0.93], "O87": [0.76, 9.86, 11.37], "O88": [0.43, 2.48, 8.23], "O89": [7.25, 9.23, 8.97], "O90": [6.58, 0.5, 3.95], "O91": [6.18, 2.37, 8.69], "O92": [3.1, 7.04, 6.08], "O93": [3.8, 11.29, 3.76], "O94": [7.56, 0.32, 9.71], "O95": [3.06, 8.03, 0.41], "O96": [5.42, 6.73, 0.87], "O97": [9.02, 10.65, 4.44], "O98": [5.25, 1.35, 0.69], "O99": [0.45, 6.73, 3.13], "O100": [9.46, 4.92, 3.2], "O101": [3.29, 1.79, 8.36], "O102": [9.52, 7.13, 7.76], "O103": [6.15, 10.3, -0.23], "O104": [6.32, 3.06, 2.68], "V105": [0.33, 8.42, 3.4]}}, "gap_in_hse06_ev": 5.32, "gap_in_r2scan_ev": 4.25, "levels": [{"charges": "+2/+1", "above_valence_edge_in_hse06_ev": 1.45, "below_conduction_edge_in_hse06_ev": 3.87, "above_valence_edge_in_r2scan_ev": 1.16}, {"charges": "+1/0", "above_valence_edge_in_hse06_ev": 2.27, "below_conduction_edge_in_hse06_ev": 3.05, "above_valence_edge_in_r2scan_ev": 1.84}, {"charges": "0/−1", "above_valence_edge_in_hse06_ev": 4.24, "below_conduction_edge_in_hse06_ev": 1.08, "above_valence_edge_in_r2scan_ev": 3.55}], "vertical_levels": [{"from_charge": "+2", "to_charge": "+1", "above_valence_edge_in_hse06_ev": 2.87, "below_conduction_edge_in_hse06_ev": 2.45}, {"from_charge": "+1", "to_charge": "+2", "above_valence_edge_in_hse06_ev": -0.24, "below_conduction_edge_in_hse06_ev": 5.56, "notes_on_hse06": ["Here it lies within the valence band."]}, {"from_charge": "+1", "to_charge": "0", "above_valence_edge_in_hse06_ev": 3.73, "below_conduction_edge_in_hse06_ev": 1.6}, {"from_charge": "0", "to_charge": "+1", "above_valence_edge_in_hse06_ev": 0.88, "below_conduction_edge_in_hse06_ev": 4.45}, {"from_charge": "0", "to_charge": "−1", "above_valence_edge_in_hse06_ev": 5.74, "below_conduction_edge_in_hse06_ev": -0.41, "notes_on_hse06": ["Here it lies within the conduction band."]}, {"from_charge": "−1", "to_charge": "0", "above_valence_edge_in_hse06_ev": 2.19, "below_conduction_edge_in_hse06_ev": 3.14}], "u_by_charge_in_hse06_ev": {"+1": 0.82, "0": 1.96}, "states_in_hse06": [{"charge": "+2", "unpaired_electrons": 0, "lowest_of_the_charges_tried_at_fermi_levels": "below 1.45 eV", "formation_energy_in_r2scan_ev": -0.74, "correction_included_in_hse06_ev": 0.59, "bonds_of_the_added_V": "O at 1.66, O at 1.69, O at 1.70, O at 1.77 Å", "unpaired_electrons_tried_in_either_method": [0], "starts": {"HSE06": 1, "r²SCAN": 7}, "largest_force_ev_per_angstrom": 0.039, "relaxed_positions_of_atoms_that_moved_over_0.15_angstrom": {"Al3": [9.13, 10.65, 2.88], "Al7": [9.28, 8.88, 5.64], "Al18": [1.95, 5.61, 2.72], "La31": [9.01, 7.61, 9.58], "O42": [0.69, 5.5, 8.28], "O45": [6.88, 6.59, 9.82], "O53": [5.65, 10.51, 5.73], "O57": [1.88, 9.15, 3.19], "O58": [7.66, 9.4, 6.27], "O75": [9.39, 0.45, 2.3], "O80": [11.18, 9.03, 4.9], "O81": [8.63, 5.19, 6.12], "O97": [9.13, 10.51, 4.67], "O102": [9.7, 7.96, 7.17]}}, {"charge": "+1", "unpaired_electrons": 1, "carriers": "on or beside the defect", "lowest_of_the_charges_tried_at_fermi_levels": "above 1.45 eV and below 2.27 eV", "formation_energy_in_r2scan_ev": 0.42, "correction_included_in_hse06_ev": 0.2, "bonds_of_the_added_V": "O at 1.70, O at 1.74, O at 1.86, O at 1.87 Å", "atoms_with_most_spin": [{"atom": "V105", "spin": 0.94}], "unpaired_electrons_tried_in_either_method": [1], "starts": {"HSE06": 1, "r²SCAN": 12}, "largest_force_ev_per_angstrom": 0.006}, {"charge": "0", "unpaired_electrons": 2, "carriers": "on or beside the defect", "lowest_of_the_charges_tried_at_fermi_levels": "above 2.27 eV and below 4.24 eV", "formation_energy_in_r2scan_ev": 2.26, "bonds_of_the_added_V": "O at 1.79, O at 1.89, O at 1.94, O at 2.00 Å", "atoms_with_most_spin": [{"atom": "V105", "spin": 1.82}], "unpaired_electrons_tried_in_either_method": [0, 2], "starts": {"HSE06": 2, "r²SCAN": 12}, "largest_force_ev_per_angstrom": 0.021, "relaxed_positions_of_atoms_that_moved_over_0.15_angstrom": {"O80": [11.04, 9.17, 5.23]}}, {"charge": "−1", "unpaired_electrons": 3, "carriers": "on or beside the defect", "lowest_of_the_charges_tried_at_fermi_levels": "above 4.24 eV", "formation_energy_in_r2scan_ev": 5.8, "correction_included_in_hse06_ev": 0.03, "bonds_of_the_added_V": "O at 1.86, O at 1.92, O at 1.93 Å", "atoms_with_most_spin": [{"atom": "V105", "spin": 2.65}], "other_minima": [{"uncorrected_energy_over_this_in_hse06_ev": 0.06, "unpaired_electrons": 3}], "unpaired_electrons_tried_in_either_method": [1, 3], "starts": {"HSE06": 2, "r²SCAN": 13}, "largest_force_ev_per_angstrom": 0.016, "relaxed_positions_of_atoms_that_moved_over_0.15_angstrom": {"Al7": [9.34, 9.15, 5.42], "O46": [1.11, 8.16, 8.68], "O52": [1.25, 2.53, 1.23], "O57": [1.97, 9.29, 3.6], "O65": [9.02, 7.57, 4.62], "O68": [10.38, 9.54, 2.02], "O79": [11.2, 11.97, 7.45], "O80": [10.96, 9.41, 5.91], "O99": [0.33, 6.46, 3.09], "O102": [9.36, 7.08, 7.81], "V105": [0.44, 8.32, 2.99]}}]}